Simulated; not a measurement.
{"formula": "CaLa2MnO6", "space_group": "R-3", "property": "effective masses", "method": {"name": "r²SCAN+U without spin–orbit coupling or phonons, as the bare bands' conductivity masses, averaged over each edge's carriers at 300 K", "program": "The DFT code and BoltzTraP2 26.3.1", "known_error": "We have no test on magnets, whose masses depend strongly on the functional and the U."}, "notes": ["A carrier's mass is the harmonic mean over directions.", "The distance to the next band is the least at one k-point, among the states within 0.1 eV of the edge.", "The masses are averaged over magnetic domains.", "The moments are held in their order, which a real crystal may have lost at 300 K. Another order, even of nearly the same energy, can halve or double a heavy mass.", "These masses can depend strongly on the U, and with the same U two codes differed by a quarter in one of our tests. Real carriers in such a crystal may hop as small polarons, which are left out.", "The remaining notes are on the crystal's structure and ground state.", "In our tests on oxides, the gap in r²SCAN with a U missed measured ones by 0.5 eV on average, and was about as often too wide as too narrow.", "r²SCAN+U can choose the wrong magnetic order, or give one to a crystal that really has none."], "values": {"electron_mass_mₑ": 2.7, "electron_masses_by_direction_mₑ": {"in the ab plane": 2.7, "along c": 2.6}, "electron_density_of_states_mass_mₑ": 4.1, "effective_density_of_conduction_states_at_300_K_per_cm3": 2.1e+20, "distance_to_the_next_conduction_band_of_its_spin_eV": 0.01, "hole_mass_mₑ": 2.3, "hole_masses_by_direction_mₑ": {"in the ab plane": 2.4, "along c": 2.2}, "hole_density_of_states_mass_mₑ": 5.2, "effective_density_of_valence_states_at_300_K_per_cm3": 3e+20, "distance_to_the_next_valence_band_of_its_spin_eV": 0.0}, "structure": {"cell": {"a": 5.783, "c": 13.513}, "sites": [["Ca", "3a", 0, 0, 0], ["La", "6c", 0, 0, 0.2577], ["Mn", "3b", 0, 0, 0.5], ["O", "18f", 0.0385, 0.4309, 0.2478]], "relaxed_in": "r²SCAN+U (U = 1.7 eV on Mn)", "starting_structure": "a calculated one from the Materials Project"}, "ground_state": {"method": "r²SCAN+U", "program": "dft", "energy_above_hull_meV_per_atom": 13, "magnetic_order": "antiferromagnetic"}, "notes_on_the_results": {"notes": ["Two bands of one spin meet at the valence top, to within 5 meV.", "The magnetic cell is twice as large as the crystal's primitive cell. That folds the bands, so the next band can be the same one, brought from another wavevector.", "The remaining notes are on the crystal's structure and ground state.", "The crystal lies 13 meV per atom above another structure of this formula, one from our own calculations in space group P2_1/c."]}, "run_times": {"this_property": ["r²SCAN+U single point with band energies, 5 runs (20 atoms, 162 k-points, spin-polarised): from 53 s (bands at 101 k-points) to 72 s (bands at 320 k-points) on 16 vCPUs, summing to 5.3 min.", "BoltzTraP2, band interpolation and Boltzmann transport (20 atoms, 18 bands, 623 irreducible k-points): 12 s on 4 vCPUs (AMD EPYC).", "Together these used 86 vCPU-minutes."]}}